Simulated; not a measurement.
{"formula": "AgRh5S8", "space_group": "F-43m", "property": "optical response and colour of a metal", "method": {"name": "r²SCAN", "program": "dft", "known_error": "In our tests on 21 metals, its reflectance near 633 nm missed the measured one by 4 percentage points in the median, but by 19 to 28 in copper, TiN and AuAl₂, and in an earlier test by 38 in VN."}, "notes": ["The spectrum is that of independent particles, without local fields or spin–orbit coupling. The free electrons' damping isn't calculated, but taken as 0.1 eV. The transitions between bands are smeared by 0.1 eV, and their lifetimes, which would smooth peaks and dips, are left out.", "A reflectance is a flat surface's at normal incidence, and the colour is that of its mirror reflection in daylight. They and ε are means over polarisations. The film is free-standing and has that mean ε, and the sunlight is AM1.5G. The sphere is far smaller than the wavelength, and a value for a range is a mean over photon energy.", "These are the figures of the magnetic order that is given, and can change much with that order. The plasma energy and colour can be far off if the moments are false.", "The lowest plasmon is taken as the first energy at which ε₁ rises through zero with an ε₂ under 2, or under 5 if that zero is sharp. The strongest peak of energy loss can lie far higher. Over 8 eV ε₁ often grazes zero, so the plasmon can be many eV wide, and another zero could have counted. Its energy hasn't been tested against measurement.", "The remaining notes are on the crystal's structure and ground state.", "r²SCAN can give a metal moments that are too large, or that the real one lacks, and can choose the wrong order."], "caution": "The crystal's structure or ground state is in some doubt; see the notes after the results.", "values": {"unscreened_plasma_energy_of_free_electrons_eV": 1.41, "lowest_plasmon_eV": 21.01, "interband_onset_eV": null, "reflectance_percent": {"450 nm": 42, "550 nm": 43, "633 nm": 42, "650 nm": 42}, "permittivity_at_633_nm": {"ε1": 10, "ε2": 13}, "interband_ε2": {"0.5 eV": 20, "0.75 eV": 34, "1 eV": 17, "1.25 eV": 9.4, "1.5 eV": 9.0, "2 eV": 14, "3 eV": 13, "5 eV": 7.0}, "colour_CIELAB": {"L*": 71, "a*": 0, "b*": 0, "C*": 0}, "sunlight_absorbed_by_an_opaque_piece_percent": 57, "daylight_through_a_10_nm_film_percent": 30, "absorption_of_a_small_sphere_in_water_um2_per_um3": {"400 to 700 nm": 13, "700 to 1350 nm": 5.9}, "mean_interband_ε2_from_800_to_2500_nm": 20}, "structure": {"cell": {"a": 9.978}, "sites": [["Ag", "4a", 0, 0, 0], ["Rh", "4c", 0.25, 0.25, 0.25], ["Rh", "16e", 0.626, 0.626, 0.626], ["S", "16e", 0.385, 0.385, 0.385], ["S", "16e", 0.8595, 0.8595, 0.8595]], "relaxed_in": "r²SCAN", "starting_structure": "a calculated one from the Alexandria database"}, "ground_state": {"method": "r²SCAN", "program": "dft", "energy_above_hull_meV_per_atom": 67, "magnetic_order": "ferromagnetic"}, "notes_on_the_results": {"notes": ["The mean ε₁ first rises through zero at 0.28 eV, but with an ε₂ of 34 that is too damped to count as a plasmon. The lowest zero that is sharp, or has little loss, is the plasmon at 21.01 eV.", "Up to 8 eV, the mean ε₂ of the transitions between bands has local peaks of 44 at 0.7 eV, 15 at 2.2 eV and 6.1 at 6.4 eV. It is already over 1 at 0.3 eV, the lowest energy that is looked at, so no onset is given. A clear window, in which it stays under 1 just above the plasmon, is looked for only where the plasmon lies under 5 eV.", "Between 0.5 and 5 eV, a small sphere of it in water absorbs with its most prominent peak at 1.20 eV, where its cross-section for each volume is 7.8 μm² per μm³ and ε is 4.3 + 11i. By 5 eV that cross-section has risen further, to 71. The sphere's plasmon needs ε₁ near −3.5 and a small ε₂.", "The remaining notes are on the crystal's structure and ground state.", "The Rh ions lie on a symmetry axis and, by a rough count from the net moment, may have their d level partly filled. Uniform strains that split it led to no clearly lower state, but no run started from a Jahn–Teller distortion that alternates from ion to ion. So r²SCAN could have missed a gap that needs such a distortion, or an order of the orbitals or charges.", "The ground state leaves out spin–orbit coupling, which is strong on Rh, and can change or remove the moments, and with them the order and any gap."]}, "run_times": {"this_property": ["r²SCAN single point with independent-particle optics (14 atoms, 432 k-points, 176 bands, k·p interpolation between the k-points, spin-polarised): 42 s on 16 vCPUs (AMD EPYC)."]}}